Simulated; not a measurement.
{"formula": "Sc5Ge3", "space_group": "P6_3/mcm", "property": "lattice thermal conductivity", "of": {"temperature_K": 600}, "method": {"name": "the phonons' Boltzmann equation with three-phonon, four-phonon and isotope scattering but none by electrons, and wave-like tunnelling between branches, on forces from r²SCAN", "program": "The DFT code, phono3py 4.13 and FourPhonon 1.3, with our own scripts for the force constants", "known_error": "In our test on six metals, against the lattice's part in published calculations that have the electrons' scattering, three came within 15% and three were about 2 to 4 times too high, and four carbides and nitrides that we checked for their high values were 4 to 9 times too high."}, "notes": ["The conductivity is a mean over directions, for the perfect lattice as it is at 0 K, whether or not that survives to this temperature.", "The force constants were fitted to the forces in 54 randomly displaced supercells, without the long-range forces of Born charges, which need a gap.", "In r²SCAN the crystal has no gap, or one of under 0.1 eV. Heat that electrons carry, which is most of a good metal's, is left out, and so is their scattering of phonons. In our test, InAs, InSb and black phosphorus, whose calculated gaps are under 0.1 eV, came within 13% of their measured conductivities. Cu, TiC and θ-TaN came within 15% of the lattice's part in published calculations that have that scattering, but W was 4 times as high. Al was about 2 to 3.5 times as high as published even without it.", "The strongest bonds set the cubic forces' share, which says little of a loosely held atom.", "The carriers' medians are weighted by the heat that each mode carries, and that of the free path needn't be the product of the other two. These medians follow whichever modes still carry the heat, so more scattering can raise them.", "Branches are counted from the lowest at each wavevector.", "The phonons' mesh has 441 wavevectors, and a listed mode's share of the heat is that of all its equivalent wavevectors together. The modes nearest Γ also stand for the longer waves that the mesh misses, so their shares, and those of the lowest frequencies, depend on the mesh.", "Tunnelling between branches is in the conductivity, and is left out of the shares of the heat and of the medians. Tunnelling isn't calculated again for any figure in grains, with one isotope or without four-phonon scattering.", "The grains' walls are taken to scatter every phonon.", "The heat capacity and the diffusivity too are the vibrations' alone.", "The supercells' electrons are smeared by 0.2 eV, which weakens any anomaly that comes from the Fermi surface.", "Wavevectors q are in the reciprocal axes of the conventional cell."], "values": {"conductivity_W_per_m_K": 3.5, "conductivity_by_axis_W_per_m_K": {"a": 3.5, "b": 3.5, "c": 3.3}, "isotopically_pure_conductivity_W_per_m_K": 3.5, "conductivity_in_100_nm_grains_W_per_m_K": 2.8, "lattice_thermal_diffusivity_mm2_per_s": 1.7, "isochoric_heat_capacity_MJ_per_m3_K": 2.02, "heat_carriers": {"median_free_path_nm": 17, "median_speed_km_per_s": 3.4, "median_lifetime_ps": 4.5, "percent_of_heat_capacity_that_carries_half_the_heat": 1.2}, "frequency_below_which_heat_is_carried_cm-1": {"50%": 82, "90%": 187}, "percent_of_heat_by_frequency_cm-1": {"0 to 50": 26, "50 to 75": 19, "75 to 100": 18, "100 to 125": 10, "125 to 150": 8, "150 to 175": 6, "175 to 200": 4, "200 to 225": 3, "225 to 250": 2, "over 250": 3}, "percent_of_heat_by_branch": {"1": 17, "2": 20, "3": 16, "4": 3, "5": 9, "6": 1, "7 to 48": 34}, "modes_that_carry_the_most_heat": [{"branch": 3, "at": "q = (1/7, 0, 0)", "equivalent_wavevectors": 6, "frequency_cm-1": 46, "speed_km_per_s": 6.5, "lifetime_ps": 14, "percent_of_heat": 5.9}, {"branch": 3, "at": "q = (1/7, 0, 1/9)", "equivalent_wavevectors": 12, "frequency_cm-1": 57, "speed_km_per_s": 5.9, "lifetime_ps": 7.6, "percent_of_heat": 4.6}, {"branch": 2, "at": "q = (1/7, 0, 0)", "equivalent_wavevectors": 6, "frequency_cm-1": 29, "speed_km_per_s": 4.1, "lifetime_ps": 22, "percent_of_heat": 3.8}, {"branch": 2, "at": "q = (1/7, 0, 1/9)", "equivalent_wavevectors": 12, "frequency_cm-1": 37, "speed_km_per_s": 3.9, "lifetime_ps": 14, "percent_of_heat": 3.6}, {"branch": 1, "at": "q = (1/7, 0, 0)", "equivalent_wavevectors": 6, "frequency_cm-1": 26, "speed_km_per_s": 3.7, "lifetime_ps": 24, "percent_of_heat": 3.4}, {"branch": 1, "at": "q = (1/7, 0, 1/9)", "equivalent_wavevectors": 12, "frequency_cm-1": 36, "speed_km_per_s": 3.7, "lifetime_ps": 11, "percent_of_heat": 2.6}, {"branch": 5, "at": "q = (1/7, 1/7, 1/9)", "equivalent_wavevectors": 12, "frequency_cm-1": 85, "speed_km_per_s": 5.7, "lifetime_ps": 5.0, "percent_of_heat": 2.3}, {"branch": 5, "at": "q = (2/7, 0, 1/9)", "equivalent_wavevectors": 12, "frequency_cm-1": 95, "speed_km_per_s": 5.3, "lifetime_ps": 4.9, "percent_of_heat": 1.9}], "heat_capacity_weighted_anharmonic_linewidth_percent_of_frequency": 1.5, "cubic_forces_at_classical_thermal_displacements_percent_of_harmonic": 21, "four_phonon_percent_of_heat_carrying_phonons_scattering": 14, "tunnelling_percent_of_conductivity": 10}, "structure": {"cell": {"a": 7.936, "c": 5.902}, "sites": [["Sc", "4d", "1/3", "2/3", 0], ["Sc", "6g", 0.2412, 0, 0.25], ["Ge", "6g", 0.6072, 0, 0.25]], "relaxed_in": "r²SCAN", "starting_structure": "a calculated one from the Materials Project"}, "ground_state": {"method": "r²SCAN", "program": "dft", "energy_above_hull_meV_per_atom": 0, "magnetic_order": "none"}, "notes_on_the_results": {"notes": ["The conductivity would be 18% higher without four-phonon scattering, and unchanged in the relaxation-time approximation.", "Our own correction for the longest sound waves, which phono3py's mesh samples poorly, gives 11% of the conductivity.", "A separate calculation of its harmonic spectrum, by frozen waves, found no imaginary mode at its own wavevectors."]}, "run_times": {"this_property": ["Drawing of randomly displaced supercells: 1 s on 4 vCPUs (Intel Xeon).", "r²SCAN single point, 58 runs: from 39 s (48 atoms, 18 k-points) to 6.5 min (80 atoms, 36 k-points) on 16 vCPUs, summing to 1.8 h.", "phono3py and FourPhonon, phonon Boltzmann transport with three-phonon scattering and randomly sampled four-phonon processes, after a fit of force constants to given forces (16 atoms, 441 three-phonon q-points): 99 s on 16 vCPUs (Intel Xeon).", "Together these used 29 vCPU-hours."]}}